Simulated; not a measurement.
{"formula": "Fe3Ni2", "space_group": "Pmna", "property": "plasma frequency and Fermi velocity", "method": {"name": "r²SCAN", "program": "The DFT code and BoltzTraP2 26.3.1", "known_error": "In our tests on 28 metals, its plasma frequencies missed the measured ones by 13% in the median and were mostly too high, most of all in the magnets Fe and FeSn, at 1.7 and 2.6 times the measured."}, "notes": ["BoltzTraP2 interpolated the bands from 2052 irreducible k-points. The sums over the Fermi surface are at 300 K, without spin–orbit coupling. The plasma frequency is Drude's, unscreened. All electrons are taken to have one mean free path λ, which isn't calculated. Correlations that make electrons heavier are left out.", "These are the figures of the magnetic order that is given, and can change much with that order.", "The remaining notes are on the crystal's structure and ground state.", "r²SCAN puts the magnetic metals Cr, Fe and Co too low in energy beside many of their compounds, so one that has been made can seem unstable, most of all where that element is among its competing phases.", "r²SCAN can give a metal moments that are too large, or that the real one lacks, and can choose the wrong order."], "caution": "The crystal's structure or ground state is in some doubt; see the notes after the results.", "values": {"plasma_frequency_eV": 6.21, "rms_fermi_velocity_1e5_m_per_s": 5.2, "resistivity_times_mean_free_path_1e-16_ohm_m2": 8.46, "lowest_plasma_frequency_eV": 5.7, "highest_plasma_frequency_eV": 7.0, "resistivity_times_mean_free_path_along_best_axis_1e-16_ohm_m2": 5.79, "resistivity_times_mean_free_path_along_worst_axis_1e-16_ohm_m2": 11.1, "spin_polarisation_of_current_percent": 62}, "structure": {"cell": {"a": 4.078, "b": 2.461, "c": 11.358}, "sites": [["Fe", "2a", 0, 0, 0], ["Fe", "4h", 0, 0.2977, 0.393], ["Ni", "4h", 0, 0.2768, 0.8055]], "relaxed_in": "r²SCAN", "starting_structure": "a calculated one from the Alexandria database"}, "ground_state": {"method": "r²SCAN", "program": "dft", "energy_above_hull_meV_per_atom": 77, "magnetic_order": "ferromagnetic"}, "notes_on_the_results": {"notes": ["The plasma frequency is 7.00 eV along b, 5.84 along c and 5.70 along a, with a root mean square of 6.21.", "The resistivity times λ is 5.79 × 10⁻¹⁶ Ω m² along b, 10.9 along a and 11.1 along c, with a harmonic mean of 8.46.", "The mean plasma frequency is 5.59 eV for the majority spin and 2.69 eV for the minority spin, which add in squares. In these sums the two spins have 0.13 and 0.49 states per eV and atom, with root-mean-square velocities of 10.1 and 2.55 × 10⁵ m/s. With one relaxation time, the current's spin polarisation is 62%, in favour of the majority spin.", "The remaining notes are on the crystal's structure and ground state.", "Another structure of this formula, one from the Materials Project in space group P4/mmm, lies 59 meV per atom below the crystal."]}, "run_times": {"this_property": ["r²SCAN single point with band energies, 14 runs (10 atoms, 756 k-points, spin-polarised): from 23 s (bands at 262 k-points) to 45 s (bands at 320 k-points) on 16 vCPUs (AMD EPYC), summing to 6.8 min.", "BoltzTraP2, band interpolation and Boltzmann transport, 4 runs (10 atoms, 22 bands): from 38 s (126 irreducible k-points) to 60 s (2,052 irreducible k-points) on 4 vCPUs (AMD EPYC), summing to 2.9 min.", "Together these used 2.0 vCPU-hours."]}}